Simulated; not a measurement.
{"formula": "Y3Ag3ZrTe8", "space_group": "R-3m", "property": "orbital make-up of the electronic states", "method": {"name": "r²SCAN+rVV10, with Löwdin's projections of the states", "program": "our DFT code", "known_error": "In our tests on 61 crystals, our DFT code and VASP agreed within 0.05 eV on a centre and 1 point on a share nine times in ten, but another choice of orbitals often changes a share by 10 to 60% of itself, and typically moves a centre by 0.1 eV, or by 0.3 for an early metal's d and 0.7 for a metal's p."}, "notes": ["Our DFT code projects the states on free atoms' orbitals, made orthogonal by Löwdin's method, and our own script averages over energy, so counts and shares are approximate.", "A shell's centre is the mean energy of the middle 80% of its filled states, over all its element's atoms, and its marks are the means around their 10% and 90% points. Its count includes its share of the bonds, so a formally empty shell has one too.", "Energies are from the valence-band top, and states are counted down to −12 eV, or −17 for Y 4d, Zr 4d, Te 5s and Te 5p. A shell may have gaps between its marks, so its centre is a mean and needn't be a level. Weight in a distant band can pull a mark far out, and the centre too.", "The shares of the highest filled and the lowest empty state are means over any states that are degenerate with them. Those within 0.3 eV can differ, since a flatter band nearby can outweigh that state.", "The rest of the states lies in shells that aren't named, such as most elements' outer s, or in no orbital, as between the atoms. Most metals' empty p shells aren't projected on, so their neighbours' counts and shares take in part of that weight.", "The d shell of Y is wide enough to take in part of the neighbours' states, so its weight in the filled states can be too high.", "These states are calculated without spin–orbit coupling, which would split Te 5p.", "The remaining notes are on the crystal's structure and ground state.", "r²SCAN+rVV10 puts Cu's and Ag's filled d levels too high, so such a compound's gap is typically 0.6 to 1.1 eV too narrow, and can close.", "With spin–orbit coupling a gap in r²SCAN+rVV10 is usually too narrow, so it needn't be nearer the real one than the gap without."], "values": {"filled_shells": {"Ag 4d": {"electrons_per_atom": 9.9, "centre_eV": -3.86, "lower_mark_eV": -4.4, "upper_mark_eV": -2.3}, "Y 4d": {"electrons_per_atom": 1.9, "centre_eV": null, "lower_mark_eV": null, "upper_mark_eV": -1.0}, "Zr 4d": {"electrons_per_atom": 2.6, "centre_eV": -2.76, "lower_mark_eV": null, "upper_mark_eV": -1.3}, "Te 5s": {"electrons_per_atom": 1.8, "centre_eV": -10.95, "lower_mark_eV": -11.4, "upper_mark_eV": -9.1}, "Te 5p": {"electrons_per_atom": 4.7, "centre_eV": -2.51, "lower_mark_eV": -4.4, "upper_mark_eV": -0.8}}, "shares_within_0.3_eV_of_the_valence_band_top_percent": {"Te 5p": 83, "Ag 4d": 9, "Y 4d": 3, "Zr 4d": 2, "Te 5s": 1, "the rest": 2}, "shares_within_0.3_eV_of_the_conduction_band_bottom_percent": {"Zr 4d": 56, "Y 4d": 22, "Te 5p": 10, "Ag 4d": 1, "Te 5s": 1, "the rest": 11}, "shares_of_the_highest_filled_state_percent": {"Te 5p": 87, "Ag 4d": 11, "the rest": 1}, "shares_of_the_lowest_empty_state_percent": {"Zr 4d": 47, "Y 4d": 30, "Te 5p": 5, "Ag 4d": 1, "the rest": 16}}, "structure": {"cell": {"a": 8.616, "c": 21.084}, "sites": [["Ag", "9d", 0.5, 0, 0.5], ["Y", "9e", 0.5, 0, 0], ["Zr", "3a", 0, 0, 0], ["Te", "6c", 0, 0, 0.2474], ["Te", "18h", 0.1605, 0.8395, 0.082]], "relaxed_in": "r²SCAN+rVV10", "starting_structure": "a calculated one from the Alexandria database"}, "ground_state": {"method": "r²SCAN+rVV10", "program": "our DFT code", "energy_above_hull_meV_per_atom": 72, "magnetic_order": "none"}, "notes_on_the_results": {"notes": ["Part of Y 4d lies far down, among the s bands, which pull its lower mark down to −9.4 eV, and can pull its centre too, which comes out at −3.04 eV, so neither is given as a value.", "Part of Zr 4d lies far down, among the s bands, which pull its lower mark down to −7.3 eV, so that isn't given as a value."]}, "run_times": {"this_property": ["Our DFT code, r²SCAN+rVV10 single point with density of states (15 atoms, 4×4×4 k-mesh, 8×8×8 k-mesh for the density of states): 39 s on 16 vCPUs (AMD EPYC)."]}}